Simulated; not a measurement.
{"formula": "K2PaF6", "space_group": "P-62m", "property": "band gap", "method": {"name": "HSE06, without phonons or spin–orbit coupling", "program": "dft", "known_error": "We have no test on such magnets, and in our tests on four magnetic dioxides of actinides HSE06 missed the measured gap by 0.3 eV on average."}, "notes": ["Whether the gap is direct is judged in the zone of the magnetic cell, which is 4 times as large as the crystal's primitive cell and folds its bands.", "Spin–orbit coupling, which is left out, splits a partly filled f shell, and may change this gap markedly.", "The remaining notes are on the crystal's structure and ground state.", "Few compounds of Pa have been made, so a missing competing phase is likelier than usual.", "A partly filled 5f shell has several states in r²SCAN, and a calculation can end in one that is up to 0.1 eV per atom above the lowest, with another gap and another ranking of the magnetic orders.", "r²SCAN puts the filled 5f levels of protactinium too high and the empty ones too low, so the real gap may be much wider than r²SCAN's, as it was by 1.5 to 2 eV in our tests of three dioxides.", "r²SCAN can choose the wrong magnetic order, or give one to a crystal that really has none."], "caution": "The crystal's structure or ground state is in some doubt; see the notes after the results.", "values": {"band_gap_eV": 3.14, "gap_type": "direct", "least_direct_gap_eV": 3.14, "band_gap_with_spin_orbit_eV": null, "sizes_of_the_largest_moments_within_atomic_spheres_μB": {"Pa": 0.82}}, "structure": {"cell": {"a": 6.565, "c": 3.741}, "sites": [["K", "2c", "1/3", "2/3", 0], ["Pa", "1b", 0, 0, 0.5], ["F", "3f", 0.23, 0, 0], ["F", "3g", 0.6537, 0, 0.5]], "relaxed_in": "r²SCAN", "starting_structure": "a calculated one from the Open Quantum Materials Database"}, "ground_state": {"method": "r²SCAN", "program": "dft", "energy_above_hull_meV_per_atom": 0, "band_gap_eV": 0.84, "band_gap_with_spin_orbit_eV": 0.67, "magnetic_order": "antiferromagnetic"}, "notes_on_the_results": {"notes": ["HSE06 with spin–orbit coupling isn't set up here for magnets. The change that the coupling makes in r²SCAN would leave a gap of 2.97 eV, but what it does to this partly filled shell there needn't hold in HSE06.", "The remaining notes are on the crystal's structure and ground state.", "The ground state's moments on protactinium are the spins alone, without the orbital moments that spin–orbit coupling brings. The real moments on protactinium, and their order, may be quite different, or they may vanish.", "The ground state's band edges weren't searched for again with spin–orbit coupling, so its gap with that may be too wide."]}, "run_times": {"this_property": ["HSE06 single point with band energies, 2 runs (36 atoms, 15 k-points, bands at 7 k-points, spin-polarised): 34 to 38 min each on 16 vCPUs (Intel Xeon).", "PBEsol+U single point, 2 runs (36 atoms, 9 k-points, spin-polarised): 60 s to 2.5 min each on 4 vCPUs (Intel Xeon).", "PBEsol+U single point (36 atoms, 9 k-points, spin-polarised): 2.4 min on 16 vCPUs (Intel Xeon).", "PBEsol+U search for the lowest filling of the orbitals (36 atoms, 9 k-points, spin-polarised, light settings): 21 min on 4 vCPUs (Intel Xeon).", "Together these used 22 vCPU-hours."]}}